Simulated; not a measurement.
{"formula": "Fe3IrPd12", "space_group": "P4/mmm", "property": "relaxed structure and formation energy", "method": {"name": "r²SCAN", "program": "dft", "known_error": "On magnetic metals in our tests, it missed measured formation enthalpies by 0.08 eV per atom and volumes by 2% on average. Its competing phases and elements may have used any of our builds. Put on one zero, their energies agreed within 0.13 meV per atom in nine of ten, but about one magnetic run in fifty ended in another state."}, "notes": ["A learned potential took the relaxation's first steps, and DFT finished it. No distortion of lower symmetry was looked for, except any that an order of spins or orbitals brings, so the crystal may be unstable against one.", "The values with spin–orbit coupling rest on a further run, with no atom moved and the spins started along c. All the others leave it out.", "The hull is built from a list of measured and predicted phases of these elements, in the same method. Most of those were relaxed by a learned potential and then loosely by DFT, which in a few left the potential's cell as it was.", "In our tests the cohesive energies of 22 transition metals missed by 0.4 eV per atom on average, and a compound carries its elements' errors in proportion.", "The states at the Fermi level are averaged over about 0.1 eV.", "A label such as Fe1 counts that element's sites, in the structure's order.", "The formation energy is relative to ferromagnetic bcc Fe, fcc Ir and fcc Pd (ferromagnetic in r²SCAN, unlike the real metal; the moments lower that metal by about 10 meV per Pd atom).", "Our list of phases has no other structure of this formula, so none was compared.", "r²SCAN puts the magnetic metals Cr, Fe and Co too low in energy beside many of their compounds, so one that has been made can seem unstable, most of all where that element is among its competing phases. In our tests, the formation energies of CoSb, Co₂P, Zr₂Co, HfCo₂, FeGe, FeSi and Cr₃Si lay about 0.1 to 0.2 eV per atom above measured ones, but those of Pt's alloys with Cr or Fe (CrPt₃, FePt, FePt₃ and Fe₃Pt) lay about as far below.", "The magnetic orders were compared without spin–orbit coupling, which is strong on Ir, and can change which is lowest.", "r²SCAN can give a metal moments that are too large, or that the real one lacks, and can choose the wrong order."], "structure": {"cell": {"a": 3.865, "c": 15.543}, "sites": [["Fe", "1a", 0, 0, 0], ["Fe", "2g", 0, 0, 0.2476], ["Pd", "1c", 0.5, 0.5, 0], ["Pd", "1d", 0.5, 0.5, 0.5], ["Pd", "2h", 0.5, 0.5, 0.2485], ["Pd", "4i", 0, 0.5, 0.1242], ["Pd", "4i", 0, 0.5, 0.3721], ["Ir", "1b", 0, 0, 0.5]], "relaxed_in": "r²SCAN", "before_relaxation": {"source": "a guess, made by putting other elements into a known structure and scaling its cell", "space_group": "P4/mmm", "cell": {"a": 3.9, "c": 15.664}, "sites": [["Fe", "1a", 0, 0, 0], ["Fe", "2g", 0, 0, 0.2466], ["Pd", "1c", 0.5, 0.5, 0], ["Pd", "1d", 0.5, 0.5, 0.5], ["Pd", "2h", 0.5, 0.5, 0.2466], ["Pd", "4i", 0, 0.5, 0.1233], ["Pd", "4i", 0, 0.5, 0.3696], ["Ir", "1b", 0, 0, 0.5]]}}, "values": {"formation_energy_eV_per_atom": -0.07, "energy_above_hull_meV_per_atom": 70, "cohesive_energy_eV_per_atom": 4.46, "band_gap_eV": 0.0, "states_at_fermi_level_per_eV_per_atom": 0.69, "unenhanced_sommerfeld_coefficient_mJ_per_K2_per_mol_of_atoms": 1.62, "density_g_per_cm3": 11.71, "volume_Å3_per_atom": 14.51, "magnetic_order": "ferromagnetic", "kind_of_order_is_decided_in_this_method": true, "net_moment_μB_per_formula_unit": 15.76, "formation_energy_with_spin_orbit_eV_per_atom": -0.074, "band_gap_with_spin_orbit_eV": 0.0, "states_at_fermi_level_with_spin_orbit_per_eV_per_atom": 0.71, "dimensions_of_bonding": 3, "is_polar": false, "nearest_neighbours_Å": {"Fe–Pd": 2.72, "Ir–Pd": 2.73, "Pd–Pd": 2.73}, "neighbours": {"Fe1 and Fe2": "12 Pd at 2.72 to 2.74 Å [cuboctahedron]", "Pd1, Pd3 and Pd4": "8 Pd at 2.73 Å and 4 Fe at 2.72 to 2.73 Å [cuboctahedron]", "Pd2": "4 Ir at 2.73 Å and 8 Pd at 2.77 Å [cuboctahedron]", "Pd5": "8 Pd (6 at 2.73 and 2 at 2.77 Å), 2 Fe at 2.74 Å and 2 Ir at 2.77 Å [cuboctahedron]", "Ir": "12 Pd (4 at 2.73 and 8 at 2.77 Å) [cuboctahedron]"}, "shortest_distances_of_other_pairs_Å": {"Fe–Fe": 3.85, "Ir–Ir": 3.86, "Fe–Ir": 3.92}, "lowest_mixture_of_other_formulas": [{"formula": "FePd5", "space_group": "Cmmm", "share_of_atoms": 0.5, "formation_energy_eV_per_atom": -0.135, "structure_is_from": "Alexandria"}, {"formula": "Fe2Pd7", "space_group": "Fmmm", "share_of_atoms": 0.429, "formation_energy_eV_per_atom": -0.157, "structure_is_by_analogy": true}, {"formula": "FeIr7", "space_group": "Fm-3m", "share_of_atoms": 0.071, "formation_energy_eV_per_atom": -0.071, "structure_is_from": "Alexandria"}], "energy_above_that_mixture_meV_per_atom": 70}, "run_times": {"relaxation_and_ground_state": ["The learned potential PET-OMat, first guess at the structure, which DFT may not use (16 atoms): 12 s on 4 vCPUs (AMD EPYC).", "r²SCAN single point, 4 runs (16 atoms): from 20 s (243 k-points, light settings) to 38 s (200 k-points, spin-polarised, light settings) on 4 vCPUs (Intel Xeon), summing to 1.9 min.", "r²SCAN single point, 20 runs (spin-polarised): from 7 s (16 atoms, 243 k-points, light settings) to 3.0 min (32 atoms, 128 k-points, light settings) on 16 vCPUs, summing to 16 min.", "r²SCAN relaxation, 5 runs (spin-polarised): from 28 s (16 atoms, 196 k-points, 4 steps) to 3.3 min (32 atoms, 576 k-points, 4 steps) on 16 vCPUs, summing to 5.9 min.", "r²SCAN single point with band energies (16 atoms, 1,152 k-points, bands at 111 k-points, spin-polarised): 93 s on 16 vCPUs (Intel Xeon).", "r²SCAN single point with density of states (16 atoms, 98 k-points, 784-point k-mesh for the density of states, spin-polarised): 38 s on 16 vCPUs (Intel Xeon).", "r²SCAN+SOC single point with density of states (16 atoms, 98 k-points, 784-point k-mesh for the density of states): 48 s on 16 vCPUs (AMD EPYC).", "Together these used 6.8 vCPU-hours."]}}